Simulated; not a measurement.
{"formula": "CsI", "space_group": "Pm-3m", "property": "the elastic constants, and the bulk, shear and Young's moduli, in HSE06+D3", "method": {"name": "small strains in HSE06, starting from the crystal as relaxed in HSE06+D3", "program": "dft", "run_in": "HSE06+D3", "as_run": ["The DFT code strained the relaxed crystal in HSE06+D3. Its stresses are corrected for a coarse k-mesh by runs of r²SCAN+rVV10."], "in_general": "The crystal is relaxed in HSE06, with D3 dispersion if its ground state is in HSE06+D3 or has layers, chains or molecules, and strained slightly along each independent direction, in its magnetic order. Each cell's atoms are relaxed on a coarse k-mesh, and r²SCAN's change of stress on a fine one corrects for that, except in magnetic, correlated or nearly gapless insulators. The moduli are Hill's means at 0 K. The DFT code relaxes the crystal and each strained cell's atoms, and gives the stresses. Our own scripts combine them and fit the constants."}, "notes": ["The DFT code strained the relaxed crystal in HSE06+D3. Its stresses are corrected for a coarse k-mesh by runs of r²SCAN+rVV10."], "structure": {"cell": {"a": 4.485}, "sites": [["Cs", "1a", 0, 0, 0], ["I", "1b", 0.5, 0.5, 0.5]], "relaxed_in": "HSE06+D3", "starting_structure": "a measured one from the Crystallography Open Database"}, "values": {"bulk_modulus_in_HSE06+D3_in_GPa": 14, "shear_modulus_in_HSE06+D3_in_GPa": 9, "Young's_modulus_in_HSE06+D3_in_GPa": 23}, "notes_on_the_results": {"notes": ["Elastic constants in GPa (atoms relaxed under strains of about 1%): C₁₁ = 26.7, C₁₂ = 7.8, C₄₄ = 9.2.", "A polycrystal, by Hill's mean: bulk modulus 14.1 GPa, shear modulus 9.3 GPa, Young's modulus 22.9 GPa, Poisson's ratio 0.23.", "Held at the hybrid's lattice and not its own, and with its atoms relaxed, r²SCAN+rVV10 gives a bulk modulus of 17.2 GPa and a shear modulus of 10.4 GPa."]}, "run_times": {"this_calculation": ["r²SCAN+rVV10 relaxation in a fixed cell for the elastic constants, 3 runs (2 atoms, 256 k-points, 1 step): 4 to 7 s each on 4 vCPUs (Intel Xeon), summing to 17 s.", "HSE06+D3 relaxation in a fixed cell for the elastic constants, 2 runs (2 atoms, 32 k-points, 1 step): 4 to 5 s each on 16 vCPUs (Intel Xeon).", "r²SCAN+rVV10 single point for the elastic constants, 4 runs (2 atoms): from 3 s (32 k-points) to 4 s (256 k-points) on 4 vCPUs (Intel Xeon), summing to 14 s.", "Together these used 4.5 vCPU-minutes."]}}